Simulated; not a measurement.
{"property": "formation energy and charge levels of a defect in a 2D semiconductor or insulator", "host": "monolayer MoSe₂ (2H)", "formula": "MoSe2", "defect": "N on a site of Se", "symbol": "N_Se", "series": ["Atoms on a site of Se, in monolayer MoSe₂, with what is put in changing", "Monolayers with N on the site of an anion, with the host changing"], "method": "Plane-wave PAW DFT in our DFT code, on a free-standing monolayer that repeats only in its plane, with no symmetry and no vibrations. r²SCAN+rVV10 made 57 rough relaxations in a cell of 48 sites at one k-point, from different sites, remade bonds, random moves and net spins, and from the lowest neutral shapes among 120 relaxations in the learned potential PET-MAD and in another. r²SCAN+rVV10 relaxed the lowest few at each charge in the main cell of 108 sites at Γ, and HSE06, which has no dispersion here, relaxed the lowest few of those, and each charge's shape at the next. r²SCAN+rVV10 also tried HSE06's lowest. rev-vdW-DF2 relaxed only r²SCAN+rVV10's lowest, or failing that HSE06's. Each of these three functionals has its own lattice, which is held. Forces were brought under 0.025 eV/Å. The charges from −2 to +2 were tried. The screened hybrid is a single point on HSE06's structure. It is r²SCAN with a share of exact exchange that follows the sheet's calculated screening, from 6% at short range to 100% at long range. Spin–orbit coupling is only in the values that name it, which are single points with any moment along the normal. Each listed charge's lowest state in the main cell was tested by our DFT code's search for lower electronic states. A charged cell is corrected to a lone defect by our own form of the dielectric-slab correction (after Komsa and others, Phys. Rev. X 4, 031044), with r²SCAN+rVV10's static polarisabilities and the far atoms' potentials. The large cell has 243 sites.", "lab_check_and_known_error": "This kind missed its lab check for levels, sites and ionisation energies, and passed it for the type of doping. The levels were measured by tunnelling in Mo and W dichalcogenides on substrates, while these sheets are free, and are themselves uncertain by 0.1 to 0.35 eV. With spin–orbit shifts added, HSE06's one-electron levels missed 21 measured depths by 0.30 eV on average (14% of the gap, against a mark of 10%), mostly by being shallower, and ordered 87% of clearly different pairs rightly. Its charge transition levels missed 12 by 0.29 eV (15%), the screened hybrid's by 0.27 (14%), and both ordered only 55% rightly. HSE06 had the measured type of doping in 24 of 26 cases, and the site, shape or spin in 10 of 14, some of them measured on thicker crystals, and two hosts' ionisation energies missed by 3% on average. Before doubtful measurements were set aside those were 25 of 29, 10 of 15 and, for three hosts, 6%. No formation energy was checked against a measurement. In r²SCAN+rVV10, and mostly in Mo and W dichalcogenides, a cell about twice as large moved formation energies and levels by 0.02 eV on average (under 1% of the mean energy or gap), though a shallow carrier's can move by 0.2. In that functional VASP repeated 49 formation energies to 0.02 eV on average (0.7% of their mean size), and 99 levels to under 0.01 eV (0.3% of the gap). In 59 cases from across this kind, a search with three times the starts found an HSE06 state that was over 0.1 eV lower (4% of a typical gap) at 10 of 195 charges, by up to 0.85 eV, though at none in a Mo or W dichalcogenide.", "definitions": "A defect counts as named while its guests stay near their sites and no other atom leaves its own by most of a bond. Other defects of the same atoms, such as swaps, weren't searched in full. Charge transition levels are thermodynamic, between the lowest shapes and spins found at each charge, and include the weakly screened energy of charging a sheet in vacuum. Of the band gaps, only the screened hybrid's and G₀W₀'s have that energy too, so a level just beyond another method's edge (a negative depth) can be inside a free sheet's gap. The screened hybrid's depths can be a few tenths of an eV too large, as its gap is mostly wider than G₀W₀'s and lacks spin–orbit coupling. A substrate or a dielectric would narrow the gap, and make donors and acceptors shallower. A carrier spreads over the cell if its mean weight on the outer half of the atoms is over 60% of that on all. A charge that is only such a carrier isn't counted, and a method that doesn't hold a charge has no value for its levels. A defect that is positive at mid-gap acts as a donor, and one that is negative as an acceptor, while a neutral one may still be a deep trap. There two charges are given where a level lies within 0.1 eV, and a neutral defect's spread carrier counts as given up. The screening length is 2π times the in-plane polarisability. One-electron levels are Kohn–Sham eigenvalues above that method's valence band, aligned by the far atoms with no charge correction. They're among the ten bands on either side of the last filled one, less those that spread over the cell. Without spin or spin–orbit coupling each holds two electrons. HSE06's solid reservoirs have r²SCAN+rVV10's cells, which are scaled to its own minimum unless they hold layers, chains or molecules. In a limit that is rich in one of the host's elements, the monolayer sets the other's, and no further compound is considered. A method in which the monolayer is unstable against its elements has no such limits. Heights count from the bent sheet, and nearest atoms are in Å from the defect's middle, with z along the normal. Moments are Hirshfeld's. A small v is a vacancy.", "notes": ["At the charge +2, r²SCAN+rVV10 didn't hold a further hole at the defect.", "At the charge -2, r²SCAN+rVV10 didn't hold a further electron at the defect."], "host_values": {"lattice_constants_Å": {"HSE06": [3.281], "r²SCAN+rVV10": [3.304], "rev-vdW-DF2": [3.304]}, "bonds_in_HSE06_Å": {"Mo–Se": [2.51]}, "band_gap_eV": {"HSE06": 1.98, "screened hybrid": 2.44, "r²SCAN+rVV10": 1.57, "rev-vdW-DF2": 1.49, "r²SCAN+rVV10 with spin–orbit coupling": 1.46, "G₀W₀ from r²SCAN, on HSE06's structure": 2.18}, "valence_band_from_the_vacuum_eV": {"HSE06": -5.72, "screened hybrid": -5.99, "r²SCAN+rVV10": -5.58, "rev-vdW-DF2": -5.53, "r²SCAN+rVV10 with spin–orbit coupling": -5.48}, "static_screening_length_in_r²SCAN+rVV10_Å": 49.5, "carriers_trapped_by_the_perfect_sheet": {"about": "In the same cells and methods, the sheet with no defect was searched for a pair of holes or of electrons that traps itself, from joined atoms and broken bonds, and in HSE06 for a single carrier, from a few distortions. A positive depth means that they are lower trapped than in the band, and a negative one that the state is metastable. No barrier to trapping was calculated, and none of this was checked against a measurement.", "states": [{"carriers": "an electron", "structure_in_HSE06": "No bond is made or broken. The largest moment is 0.53 μB, on Mo.", "transition": "(0/-1)", "below_the_conduction_band_eV": {"HSE06": -0.29, "screened hybrid": -0.07}}]}, "formation_energy_eV_per_formula_unit": {"HSE06": -2.31, "r²SCAN+rVV10": -2.05, "rev-vdW-DF2": -1.85}}, "formation_energy_when_neutral_eV": {"from N₂ gas and solid Se (P3_121)": {"HSE06": 1.89, "r²SCAN+rVV10": 1.46, "rev-vdW-DF2": 1.33, "r²SCAN+rVV10 in the large cell": 1.45}, "on the two limits": "They are lower bounds, since a guest's own compounds with the host's elements may form first, which can raise them by several eV.", "Mo-rich, with N from N₂ gas": {"HSE06": 0.74, "r²SCAN+rVV10": 0.44, "rev-vdW-DF2": 0.4}, "Se-rich, with N from N₂ gas": {"HSE06": 1.89, "r²SCAN+rVV10": 1.46, "rev-vdW-DF2": 1.33}}, "charge_with_the_Fermi_level_at_mid_gap": {"HSE06": "0 or -1", "screened hybrid": "0 or -1", "r²SCAN+rVV10": "0 or -1", "rev-vdW-DF2": "0 or -1"}, "charges_stable_within_the_gap": {"HSE06": [0, -1], "screened hybrid": [1, 0, -1]}, "charge_transition_levels": [{"transition": "(+1/0)", "from_the_vacuum_eV": {"HSE06": -5.8, "screened hybrid": -5.79, "r²SCAN+rVV10": -5.72, "rev-vdW-DF2": -5.69, "r²SCAN+rVV10 with spin–orbit coupling": -5.71, "r²SCAN+rVV10 in the large cell": -5.72}, "above_the_valence_band_eV": {"HSE06": -0.08, "screened hybrid": 0.2, "r²SCAN+rVV10": -0.14, "rev-vdW-DF2": -0.16, "r²SCAN+rVV10 with spin–orbit coupling": -0.23, "r²SCAN+rVV10 in the large cell": -0.14}, "below_the_conduction_band_eV": {"HSE06": 2.06, "screened hybrid": 2.24, "r²SCAN+rVV10": 1.71, "rev-vdW-DF2": 1.65, "r²SCAN+rVV10 with spin–orbit coupling": 1.69, "r²SCAN+rVV10 in the large cell": 1.71}}, {"transition": "(0/-1)", "from_the_vacuum_eV": {"HSE06": -4.79, "screened hybrid": -4.81, "r²SCAN+rVV10": -4.8, "rev-vdW-DF2": -4.82, "r²SCAN+rVV10 with spin–orbit coupling": -4.79, "r²SCAN+rVV10 in the large cell": -4.8}, "above_the_valence_band_eV": {"HSE06": 0.93, "screened hybrid": 1.18, "r²SCAN+rVV10": 0.78, "rev-vdW-DF2": 0.71, "r²SCAN+rVV10 with spin–orbit coupling": 0.69, "r²SCAN+rVV10 in the large cell": 0.78}, "below_the_conduction_band_eV": {"HSE06": 1.05, "screened hybrid": 1.26, "r²SCAN+rVV10": 0.79, "rev-vdW-DF2": 0.78, "r²SCAN+rVV10 with spin–orbit coupling": 0.77, "r²SCAN+rVV10 in the large cell": 0.79}}], "agreement_of_the_methods": "HSE06, r²SCAN+rVV10 and rev-vdW-DF2 agree on the sign of the formation energy from the elements, and span 0.56 eV, or 30% of the largest. HSE06, screened hybrid, r²SCAN+rVV10 and rev-vdW-DF2 agree on its charge at mid-gap, though a level lies close to there. From the vacuum, the 4 functionals' (+1/0) levels span 0.11 eV, or 6% of HSE06's gap. From the vacuum, the 4 functionals' (0/-1) levels span 0.03 eV, or 2% of HSE06's gap.", "states": [{"charge": 1, "method": "HSE06", "net_spin_μB": 0, "structure": "One N lies 0.85 Å inwards from a site of Se, with 3 Mo at 1.96 Å.", "Bader_charges_e": ["N -1.15"], "one_electron_levels_in_the_gap_eV": {"HSE06": ["0.46: empty, 50% on Mo, 35% on Se, 16% on N"], "r²SCAN+rVV10 with spin–orbit coupling": ["0.13 (×2): empty"]}, "charge_correction_eV": 0.71, "nearest_atoms": ["N 0.00 0.00 0.72", "Mo 0.00 -1.77 -0.11", "Mo 1.53 0.89 -0.11", "Mo -1.54 0.89 -0.12", "Se 0.00 0.00 -1.97", "Se -1.60 2.78 1.58", "Se 1.61 -2.78 1.58", "Se -3.21 0.00 1.58", "Se 3.21 0.00 1.58", "Se 1.60 2.79 1.58", "Se -1.61 -2.78 1.58", "Mo 3.29 -1.90 -0.05", "Mo 0.00 3.80 -0.05", "Mo -3.29 -1.90 -0.05"]}, {"charge": 0, "method": "HSE06", "net_spin_μB": 1, "structure": "One N lies 0.79 Å inwards from a site of Se, with 3 Mo at 1.98 Å.", "largest_moments_μB": ["N 0.32", "Mo 0.09", "Mo 0.09", "Mo 0.09", "Mo 0.09", "Mo 0.08", "Mo 0.08"], "Bader_charges_e": ["N -1.15"], "one_electron_levels_in_the_gap_eV": {"HSE06": ["0.03: up, filled, 54% on Mo, 33% on Se, 12% on N", "0.84: down, empty, 46% on Mo, 35% on Se, 20% on N"], "r²SCAN+rVV10 with spin–orbit coupling": ["0.05: filled", "0.41: empty"]}, "nearest_atoms": ["N 0.00 0.00 0.78", "Mo 1.53 0.88 -0.12", "Mo 0.00 -1.77 -0.12", "Mo -1.53 0.88 -0.12", "Se 0.00 0.00 -1.96", "Se -1.60 2.77 1.58", "Se 1.60 -2.77 1.58", "Se -3.20 0.00 1.58", "Se 3.20 0.00 1.58", "Se 1.60 2.77 1.58", "Se -1.60 -2.77 1.58", "Mo 3.28 -1.89 -0.05", "Mo 0.00 3.78 -0.05", "Mo -3.28 -1.89 -0.05"]}, {"charge": -1, "method": "HSE06", "net_spin_μB": 0, "structure": "One N lies 0.73 Å inwards from a site of Se, with 3 Mo at 1.99 Å.", "Bader_charges_e": ["N -1.21"], "one_electron_levels_in_the_gap_eV": {"HSE06": ["0.39: filled, 50% on Mo, 33% on Se, 17% on N"], "r²SCAN+rVV10 with spin–orbit coupling": ["0.34 (×2): filled"]}, "charge_correction_eV": 0.74, "nearest_atoms": ["N 0.00 0.00 0.84", "Mo 0.00 -1.74 -0.13", "Mo 1.51 0.87 -0.13", "Mo -1.51 0.87 -0.13", "Se 0.00 0.00 -1.97", "Se -1.60 2.75 1.58", "Se -3.18 0.01 1.58", "Se -1.58 -2.76 1.58", "Se 1.58 -2.76 1.58", "Se 3.18 0.01 1.58", "Se 1.60 2.75 1.58", "Mo 3.27 -1.89 -0.06", "Mo 0.00 3.77 -0.05", "Mo -3.27 -1.89 -0.05"]}], "run_times": ["r²SCAN+rVV10 single point in our DFT code (48 atoms): 16 s on 4 vCPUs (AMD EPYC).", "r²SCAN+rVV10 rough relaxations of the search, up to eight in turn, in our DFT code, 14 runs (48 atoms): 25 to 3,509 s each on 4 vCPUs (AMD EPYC, Intel Xeon).", "relaxations with a learned potential, and not DFT (48 atoms): 11 s on one shared H100.", "relaxations with the learned potential PET-MAD, and not DFT (48 atoms): 98 s on 16 vCPUs (AMD EPYC).", "r²SCAN+rVV10 single point in our DFT code, 5 runs (108 atoms): 44 to 129 s each on 16 vCPUs (AMD EPYC).", "r²SCAN+rVV10 relaxation in our DFT code, 5 runs (108 atoms): 56 to 547 s each on 16 vCPUs (AMD EPYC, Intel Xeon).", "HSE06 single point in our DFT code (108 atoms): 20 s on one H200.", "HSE06 relaxation in our DFT code (108 atoms): 17 s on one H200.", "HSE06 relaxation in our DFT code, 2 runs (108 atoms): 16 to 21 s each on one H100.", "HSE06 search for a lower electronic state in our DFT code, 2 runs (108 atoms): 56 to 71 s each on one H200.", "r²SCAN+rVV10 search for a lower electronic state in our DFT code, 3 runs (108 atoms): 201 to 434 s each on 16 vCPUs (AMD EPYC).", "screened hybrid single point in our DFT code (108 atoms): 43 s on one H200.", "screened hybrid single point with a search for a lower electronic state in our DFT code, 3 runs (108 atoms): 50 to 120 s each on one H200.", "rev-vdW-DF2 single point in our DFT code (108 atoms): 37 s on 16 vCPUs (AMD EPYC).", "rev-vdW-DF2 relaxation with a search for a lower electronic state in our DFT code, 3 runs (108 atoms): 66 to 173 s each on 16 vCPUs (AMD EPYC).", "r²SCAN+rVV10 spin–orbit single point in our DFT code (108 atoms): 20 s on one H200.", "r²SCAN+rVV10 spin–orbit single point with a search for a lower electronic state in our DFT code, 3 runs (108 atoms): 21 to 50 s each on one H200.", "r²SCAN+rVV10 single point in our DFT code (243 atoms): 16 s on one H100.", "r²SCAN+rVV10 relaxation in our DFT code, 3 runs (243 atoms): 19 to 28 s each on one H200.", "HSE06 search for a lower electronic state in our DFT code (108 atoms): 75 s on one H100."]}